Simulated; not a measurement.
{"formula": "MnVP2O7", "space_group": "C2", "property": "Bader charges", "method": {"name": "r²SCAN+U (U = 1.7 eV on Mn and 1 eV on V), with Bader's analysis of the density", "program": "our DFT code", "known_error": "In our tests on over 100 crystals, our DFT code's and VASP's mean charges of an element differed by 0.01 e in the median, and by about 0.3 e at most, in perchlorates, where our DFT code's match a calculation with all the electrons."}, "notes": ["Sites are numbered by element in the order of the structure's list, and are given only where an element's atoms differ by 0.05 e or more.", "A Bader charge is not an oxidation state: in a salt it's usually smaller, and in an alloy it also counts how the atoms share the space.", "Our own script averages the atoms' charges, and gives any maximum of the density on a bond between two like atoms of a non-metal or metalloid to those atoms.", "The remaining notes are on the crystal's structure and ground state.", "In our tests on oxides, the gap in r²SCAN with a U missed measured ones by 0.5 eV on average, and was about as often too wide as too narrow.", "r²SCAN+U can choose the wrong magnetic order, or give one to a crystal that really has none."], "caution": "The crystal's structure or ground state is in some doubt; see the notes after the results.", "values": {"mean_charges_e": {"Mn": 1.61, "V": 1.6, "P": 3.9, "O": -1.57}, "charges_of_unlike_sites_e": {"O1": -1.64, "O2": -1.56, "O3": -1.57, "O4": -1.56}, "mean_basin_volumes_Å3": {"Mn": 10.8, "V": 10.7, "P": 2.7, "O": 14.0}}, "structure": {"cell": {"a": 6.604, "b": 8.52, "c": 4.541, "beta": 102.13}, "sites": [["Mn", "2a", 0, 0, 0], ["V", "2a", 0, 0.6241, 0], ["P", "4c", 0.2158, 0.3021, 0.4094], ["O", "2b", 0, 0.2725, 0.5], ["O", "4c", 0.1293, 0.8094, 0.2908], ["O", "4c", 0.2122, 0.4533, 0.2332], ["O", "4c", 0.2392, 0.1567, 0.2213]], "relaxed_in": "r²SCAN+U (U = 1.7 eV on Mn and 1 eV on V)", "starting_structure": "a calculated one from the Open Quantum Materials Database"}, "ground_state": {"method": "r²SCAN+U", "program": "our DFT code", "energy_above_hull_meV_per_atom": 8, "magnetic_order": "ferrimagnetic", "kind_of_order_is_decided_in_this_method": false}, "notes_on_the_results": {"notes": ["The remaining notes are on the crystal's structure and ground state.", "The magnetic order is undecided, since the lowest states are too close to rank with confidence.", "The gap depends on the order: in r²SCAN+U and on the same k-points, another state, with opposed spins and no net moment, has a gap that is 0.16 eV wider."]}, "run_times": {"this_property": ["Our DFT code, r²SCAN+U single point with Bader charges (11 atoms, 360 k-points, spin-polarised): 41 s on 16 vCPUs (AMD EPYC)."]}}